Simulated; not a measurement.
{"formula": "Cs2S3", "space_group": "Cmc2_1", "property": "spontaneous polarisation and its reversal", "method": {"name": "r²SCAN+rVV10, with a search for a non-polar structure from which the Berry phase could be followed, at 0 K", "program": "The DFT code, with our own scripts for that search", "known_error": "In our tests on eight crystals a second program repeated the reference's energy within about 4 meV per atom, but those references all had sound paths to their crystals, and lay less than 200 meV per atom above them."}, "notes": ["The reference was relaxed with its symmetry held, and is given with its own axes, origin and order of sites.", "Of four far references that were found, DFT was given only the one that a learned potential, PET-OMat, chose after relaxing each itself. No value here is the potential's.", "The remaining notes are on the crystal's structure and ground state.", "The gap in r²SCAN+rVV10 is typically 20 to 30% too narrow, by our tests."], "caution": "Some of these results are doubtful; see the notes after them.", "structure": {"cell": {"a": 7.619, "b": 11.006, "c": 7.957}, "sites": [["Cs", "4a", 0, 0.0704, 0], ["Cs", "4a", 0, 0.3983, 0.7738], ["S", "4a", 0, 0.2938, 0.3053], ["S", "8b", 0.2204, 0.3346, 0.1599]], "relaxed_in": "r²SCAN+rVV10", "starting_structure": "a measured one from the Crystallography Open Database"}, "values": {"spontaneous_polarisation_μC_per_cm2": null, "switching_barrier_upper_bound_meV_per_atom": null, "polar_well_depth_upper_bound_meV_per_atom": null, "ideal_switching_field_upper_bound_MV_per_cm": null, "reference_energy_above_the_crystal_meV_per_atom": 302, "reference_structure": {"space_group": "Cmce", "cell": {"a": 6.981, "b": 11.391, "c": 7.03}, "sites": [["Cs", "8f", 0, 0.1816, 0.3963], ["S", "4a", 0, 0, 0], ["S", "8e", 0.25, 0.4471, 0.25]]}}, "ground_state": {"method": "r²SCAN+rVV10", "program": "dft", "energy_above_hull_meV_per_atom": 0, "magnetic_order": "none"}, "notes_on_the_results": {"notes": ["No polarisation or barrier is given. The reference is a non-polar structure halfway to the reversed crystal, but it has no gap, or one under 0.15 eV, in r²SCAN+rVV10 (whose gaps are usually too narrow). Each atom is taken straight to a nearby place of its kind in the reversed copy, so routes on which a group turns far, and most on which layers slide, aren't tried.", "The reference lies so high that it says little of how firmly the crystal is polar, and no depth is given for the polar well.", "The search went on to far references, which take a large shear, or a shift of over 1.2 Å for some atom or 0.56 Å as a root mean square. Their paths' values are printed only for comparison, since a real crystal may well not switch by so long a route.", "A far one, in space group Cmcm, lies 95.4 meV per atom above the crystal. Its unrelaxed path's barrier is 95.4 meV per atom, and it carries 13.3 μC/cm²."]}, "run_times": {"this_property": ["r²SCAN+rVV10 relaxation, 2 runs (10 atoms, 36 k-points): 14 s (8 steps) and 19 s (9 steps) on 4 vCPUs (AMD EPYC).", "r²SCAN+rVV10 relaxation, 2 runs (10 atoms): 6 s (128 k-points, 3 steps) and 7 s (60 k-points, 2 steps) on 16 vCPUs (AMD EPYC).", "r²SCAN+rVV10 single point (10 atoms, 300 k-points): 12 s on 16 vCPUs (AMD EPYC).", "r²SCAN+rVV10 single point (10 atoms, 128 k-points): 14 s on 4 vCPUs (AMD EPYC).", "The learned potential PET-OMat, screening of polarisation-switching paths (10 atoms, 4 paths): 20 s on 4 vCPUs (AMD EPYC).", "r²SCAN+rVV10 single point with band energies (10 atoms, 72 k-points, bands at 84 k-points): 10 s on 16 vCPUs (AMD EPYC).", "r²SCAN+rVV10 single point with band energies (10 atoms, 72 k-points, bands at 4 k-points): 10 s on 4 vCPUs (AMD EPYC).", "r²SCAN+rVV10 single point with Berry-phase polarisation, 10 runs (10 atoms, 294 k-points): 32 to 55 s each on 16 vCPUs (AMD EPYC), summing to 7.4 min.", "Together these used 2.2 vCPU-hours."]}}